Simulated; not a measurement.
{"formula": "Pd4S", "space_group": "P-42_1c", "property": "dilute substitutional solute", "of": {"solute": "Al"}, "method": {"name": "r²SCAN supercell, relaxed in a fixed cell and corrected for its strain", "program": "dft", "known_error": "In pure non-magnetic metals, plain r²SCAN missed 22 measured heats of solution by 0.13 eV on average and up to 0.5, 32 changes of volume by 0.6 Å³ and up to 3.8, with transition metals' the worst, and 18 bindings with a vacancy by 0.07 eV and up to 0.2, and all three heats at saturation were 0.3 to 0.7 eV too high; no compound was checked."}, "notes": ["One atom of Al took the place of one of S or Pd in a supercell of 80 atoms that repeats every 11.2 Å, and the atoms were relaxed in the fixed cell. Each of two unlike sites was calculated."], "values": {"replaces": "S", "heat_of_solution_from_its_element_eV": -1.73, "chemical_potential_of_the_replaced_atom_for_that_heat_from_its_element_eV": -1.09, "heat_of_solution_at_saturation_eV": 1.03, "change_of_volume_Å3_per_solute_atom": 0.6}, "structure": {"cell": {"a": 5.15, "c": 5.617}, "sites": [["Pd", "8e", 0.1488, 0.2676, 0.3421], ["S", "2a", 0, 0, 0]], "relaxed_in": "r²SCAN", "starting_structure": "a calculated one from the Materials Project"}, "ground_state": {"method": "r²SCAN", "program": "dft", "energy_above_hull_meV_per_atom": 0, "magnetic_order": "none"}, "notes_on_the_results": {"notes": ["Its heat of solution on S is −1.73 eV, counted from fcc Al (space group Fm-3m), so dissolving it gives off heat. That is for the growth of the host that favours the solute most, with a chemical potential, counted from the element at 0 K, of −1.09 eV for S, in equilibrium with elemental Pd. The heat would be −1.42 eV on Pd, in the growth that favours each. So those differences needn't be site preferences. The Al prefers the site of S to that of Pd by 0.33 eV where the host is grown poorest in S, and the site of S to that of Pd by 0.28 eV where it is poorest in Pd. At saturation the heat on S is 1.03 eV, with chemical potentials, counted from the elements at 0 K, of −2.72 eV for Al and −1.05 eV for S, in equilibrium with solid Pd₃S from the Materials Project and solid Pd₅Al from the Materials Project. The higher the heat at saturation, the less dissolves.", "With the Al on S, relaxing moves the nearest atoms: 8 Pd by 0.04 Å outwards on average. The Al stays on the site, and as nearest neighbours has 8 Pd at 2.43 to 2.49 Å. By the cell's stress and the host's bulk modulus, each atom of Al would swell the crystal by 0.6 Å³, or 4% of a mean atom's volume. This state has no moments, and no run started with one on the solute.", "On Pd the Al would change the volume by +1.6 Å³, and has 10 Pd at 2.61 to 3.09 Å and 2 S at 2.66 to 2.73 Å.", "No site between the atoms was calculated. Each cell was relaxed again after the Al had been pushed 0.3 Å off its place, so that no symmetry could hold it. That gained no more than 0.02 eV. A lower form may still have been missed. Zero-point motion and the entropy of vibrations are left out."]}, "run_times": {"this_property": ["Choice of a supercell: 3 s on 16 vCPUs (AMD EPYC).", "r²SCAN single point (10 atoms, 1,000 k-points): 41 s on 4 vCPUs (AMD EPYC).", "r²SCAN single point, 2 runs (10 atoms, 1,000 k-points): 34 to 40 s each on 4 vCPUs (AMD EPYC).", "r²SCAN single point, 4 runs (80 atoms): from 1.9 min (3×3×3 k-mesh, spin-polarised) to 8.1 min (5×5×5 k-mesh) on 16 vCPUs (AMD EPYC), summing to 19 min.", "r²SCAN relaxation in a fixed cell, 6 runs (80 atoms, 3×3×3 k-mesh): from 64 s (4 steps) to 4.6 min (5 steps) on 16 vCPUs (AMD EPYC), summing to 17 min.", "Together these used 9.6 vCPU-hours.", "Its runs, timed or not, include those on the perfect crystal, but not any shared ones behind its elements' energies and its competing phases."]}}